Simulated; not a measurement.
{"formula": "ZrTi4In", "space_group": "Cmmm", "property": "optical response and colour of a metal", "method": {"name": "r²SCAN", "program": "dft", "known_error": "In our tests on 21 metals, its reflectance near 633 nm missed the measured one by 4 percentage points in the median, but by 19 to 28 in copper, TiN and AuAl₂, and in an earlier test by 38 in VN."}, "notes": ["The spectrum is that of independent particles, without local fields or spin–orbit coupling. The free electrons' damping isn't calculated, but taken as 0.1 eV. The transitions between bands are smeared by 0.1 eV, and their lifetimes, which would smooth peaks and dips, are left out.", "A reflectance is a flat surface's at normal incidence, and the colour is that of its mirror reflection in daylight. They and ε are means over polarisations. The film is free-standing and has that mean ε, and the sunlight is AM1.5G. The sphere is far smaller than the wavelength, and a value for a range is a mean over photon energy.", "These are the figures of the magnetic order that is given, and can change much with that order. The plasma energy and colour can be far off if the moments are false.", "The lowest plasmon is taken as the first energy at which ε₁ rises through zero with an ε₂ under 2, or under 5 if that zero is sharp. The strongest peak of energy loss can lie far higher. Over 8 eV ε₁ often grazes zero, so the plasmon can be many eV wide, and another zero could have counted. Its energy hasn't been tested against measurement.", "The remaining notes are on the crystal's structure and ground state.", "r²SCAN can give a metal moments that are too large, or that the real one lacks, and can choose the wrong order."], "structure": {"cell": {"a": 4.355, "b": 12.298, "c": 4.246}, "sites": [["Zr", "2a", 0, 0, 0], ["Ti", "4i", 0, 0.3221, 0], ["Ti", "4j", 0, 0.1723, 0.5], ["In", "2c", 0.5, 0, 0.5]], "relaxed_in": "r²SCAN", "starting_structure": "a calculated one from the Alexandria database"}, "values": {"unscreened_plasma_energy_of_free_electrons_eV": 2.41, "least_unscreened_plasma_energy_over_polarisations_eV": 1.93, "polarisation_of_plasmon_and_onset": "along a", "lowest_plasmon_eV": 16.15, "interband_onset_eV": null, "reflectance_percent": {"450 nm": 57, "550 nm": 57, "633 nm": 59, "650 nm": 59}, "permittivity_at_633_nm": {"ε1": -1.9, "ε2": 26}, "interband_ε2": {"0.5 eV": 57, "0.75 eV": 44, "1 eV": 41, "1.25 eV": 40, "1.5 eV": 32, "2 eV": 25, "3 eV": 14, "5 eV": 6.8}, "plasmonic_quality_−ε1/ε2_at_633_nm": 0.07, "colour_CIELAB": {"L*": 80, "a*": 1, "b*": 1, "C*": 1}, "sunlight_absorbed_by_an_opaque_piece_percent": 40, "daylight_through_a_10_nm_film_percent": 20, "width_of_hyperbolic_range_eV": 0.0, "absorption_of_a_small_sphere_in_water_um2_per_um3": {"400 to 700 nm": 14, "700 to 1350 nm": 4.0}, "mean_interband_ε2_from_800_to_2500_nm": 42}, "ground_state": {"method": "r²SCAN", "program": "dft", "energy_above_hull_meV_per_atom": 35, "magnetic_order": "antiferromagnetic"}, "notes_on_the_results": {"notes": ["The free electrons' plasma energy is 2.41 eV (2.7 along a, 1.9 along b and 2.6 along c). The plasmon is given for light polarised along a, where the crystal conducts best. That polarisation's ε₁ first rises through zero at 0.57 eV, but with an ε₂ of 45 that is too damped to count as a plasmon. The lowest zero that is sharp, or has little loss, is the plasmon at 16.15 eV.", "Up to 8 eV, the mean ε₂ of the transitions between bands has a local peak of 6.9 at 6.7 eV. For light polarised along a, the ε₂ of the transitions between bands is already over 1 at 0.3 eV, the lowest energy that is looked at, so no onset is given. A clear window, in which it stays under 1 just above the plasmon, is looked for only where the plasmon lies under 5 eV.", "At 633 nm, by axis, ε is −3.5 + 30i along a, 0.69 + 22i along b and −2.9 + 26i along c. Depending on the polarisation, it reflects 62% along a, 55% along b and 60% along c, a contrast of 7 points.", "The absorption of a small sphere of it in water has no strong, clear peak between 0.5 and 5 eV, but rises to 77 μm² per μm³ by 5 eV. The sphere's plasmon needs ε₁ near −3.5 and a small ε₂.", "From 1.80 eV to 2.47 eV, ε₁ is negative for one polarisation and positive for another, and that is the widest of several such stretches. But to count as hyperbolic it has to be larger in size than ε₂ in both, and no such range is 0.05 eV wide. Within that stretch it comes nearest at 2.28 eV, where ε is −7.6 + 19i along a, 4.3 + 21i along b and −2.8 + 22i along c."]}, "run_times": {"this_property": ["r²SCAN single point with independent-particle optics (6 atoms, 768 k-points, 96 bands, k·p interpolation between the k-points, spin-polarised): 3.4 min on 4 vCPUs (AMD EPYC)."]}}